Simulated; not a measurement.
{"formula": "YMo6Se8", "space_group": "R-3", "property": "surface energy and work function", "of": {"face": "(1 1 -2 0)", "termination": "half a plane of Se, with half a plane of Se at 1.18 Å and Mo at 1.48 Å beneath it as cut"}, "method": {"name": "r²SCAN on a slab", "program": "dft", "known_error": "In our r²SCAN tests, work functions were 0.2 eV too low on average and up to 0.7 (37 faces of 16 crystals), and five elements' mean surface energies within 21% of measurement; compounds' are untested."}, "notes": ["The surface stress is rough: in our test on one face of a metal, it went from 0.8 to 1.9 N/m with the mesh and the thickness.", "The cut isn't flat, but goes round some atoms.", "The cut breaks 6.2 Mo–Se (2.75 Å) and 6.2 Y–Se (3.11 Å) bonds per nm², for the two new faces together.", "The slab is bare and stoichiometric. A learned potential (PET-OMat) chose its cut and starting positions, from which r²SCAN relaxed it. A reconstruction may have been missed, and no other thickness was tried."], "values": {"surface_energy_J_per_m2": 0.44, "work_function_eV": 5.15, "tensile_surface_stress_averaged_over_directions_N_per_m": 1.1, "outer_atoms_move_out_from_slab_middle_A": {"Se": 0.05}}, "structure": {"cell": {"a": 9.517, "c": 11.817}, "sites": [["Y", "3a", 0, 0, 0], ["Mo", "18f", 0.0172, 0.1692, 0.4063], ["Se", "6c", 0, 0, 0.2369], ["Se", "18f", 0.005, 0.6267, 0.7486]], "relaxed_in": "r²SCAN", "starting_structure": "a calculated one from the Materials Project", "slab": {"atoms": 45, "thickness_A": 14.3, "surface_cell": {"a": 6.76, "b": 9.61, "gamma": 89.3}}}, "ground_state": {"method": "r²SCAN", "program": "dft", "energy_above_hull_meV_per_atom": 13, "magnetic_order": "none"}, "notes_on_the_results": {"notes": ["The remaining notes are on the crystal's structure and ground state.", "The ground state's Fermi level lies about 0.2 eV below a gap of about 0.9 eV, with 1 hole between them for every 15 atoms."]}, "run_times": {"this_property": ["The learned potential PET-OMat, first guess at the structure, which DFT may not use (15 atoms): 12 s on 4 vCPUs (AMD EPYC).", "The learned potential PET-OMat, screening and relaxations of candidate slabs, 3 runs (at most 112 atoms): from 81 s (1 face) to 4.3 min (15 faces) on 16 vCPUs, summing to 8.2 min.", "r²SCAN relaxation in a fixed cell, 3 runs (cell with vacuum, 6 steps): from 67 s (45 atoms, 24 k-points) to 2.6 min (60 atoms, 18 k-points) on 16 vCPUs, summing to 5.6 min.", "r²SCAN single point, 6 runs: from 41 s (15 atoms, 672 k-points) to 2.8 min (30 atoms, 320 k-points) on 16 vCPUs, summing to 7.8 min.", "Together these used 5.8 vCPU-hours.", "These runs were for 3 cuts of its faces together."]}}